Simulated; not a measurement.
{"formula": "La2Cu3AuGa4", "space_group": "P-4m2", "property": "Bader charges", "method": {"name": "r²SCAN, with Bader's analysis of the density", "program": "our DFT code", "known_error": "In our tests on over 100 crystals, our DFT code's and VASP's mean charges of an element differed by 0.01 e in the median, and by about 0.3 e at most, in perchlorates, where our DFT code's match a calculation with all the electrons."}, "notes": ["Sites are numbered by element in the order of the structure's list, and are given only where an element's atoms differ by 0.05 e or more.", "A Bader charge is not an oxidation state: in a salt it's usually smaller, and in an alloy it also counts how the atoms share the space.", "Our own script averages the atoms' charges, and gives any maximum of the density on a bond between two like atoms of a non-metal or metalloid to those atoms.", "Electrons between the atoms, as in an electride, count as an atom's unless the density has a maximum there.", "The values leave out spin–orbit coupling."], "structure": {"cell": {"a": 4.308, "c": 10.195}, "sites": [["La", "2g", 0, 0.5, 0.2536], ["Cu", "1a", 0, 0, 0], ["Cu", "2g", 0, 0.5, 0.6239], ["Au", "1b", 0.5, 0.5, 0], ["Ga", "1c", 0.5, 0.5, 0.5], ["Ga", "1d", 0, 0, 0.5], ["Ga", "2g", 0, 0.5, 0.863]], "relaxed_in": "r²SCAN", "starting_structure": "a calculated one from the Alexandria database"}, "values": {"mean_charges_e": {"La": 1.55, "Cu": -0.5, "Au": -1.08, "Ga": -0.13}, "charges_of_unlike_sites_e": {"Cu1": -0.27, "Cu2": -0.62, "Ga1": -0.19, "Ga2": -0.18, "Ga3": -0.08}, "mean_basin_volumes_Å3": {"La": 22.0, "Cu": 16.8, "Au": 24.0, "Ga": 17.7}}, "ground_state": {"method": "r²SCAN", "program": "our DFT code", "energy_above_hull_meV_per_atom": 35, "magnetic_order": "none"}, "run_times": {"this_property": ["Our DFT code, r²SCAN single point with Bader charges (10 atoms, 486 k-points): 58 s on 4 vCPUs (AMD EPYC)."]}}